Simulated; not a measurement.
{"series": "Capture at the levels of Be_C–v_C in diamond", "what_changes": "the charge", "about": "These values are gathered from the members' own records, and the series may have further members that aren't given here. A pair of members is compared in the methods that have both. The methods disagree on it if two put it in opposite orders, each by more than any stated margin, and it's otherwise too close to tell if one is within that margin. Signs are counted likewise. A percentage is null where the mean size is within the margin. Agreement between methods doesn't show that they're right.", "quantities": [{"quantity": "the level above the valence band, in eV", "methods_and_checks": ["DFT, in supercells of 120 to 224 sites, with the screened hybrid HSE06, r²SCAN with 1/ε∞ of exact exchange (DD-r²SCAN), the middle-range hybrid HISS and plain r²SCAN. Each has its own band edges and its own curves, along the line between the two charges' minima. A small v is a vacancy. HSE06's levels passed their lab check, missing 55 measured ones, mostly in Si, Ge and GaN, by 0.13 eV on average (10% of the gap), while HISS's and r²SCAN's failed it. HSE06's differences within a host missed by 0.14 eV, nearly their own mean size, its only three in oxides were about 0.4 eV too shallow, and no gate oxide or silicon nitride was checked."], "members": [{"member": "(+1/0)", "note": "It's outside the gap in r²SCAN.", "HSE06": 0.05, "DD-r²SCAN": 0.12, "HISS": 0.2, "r²SCAN": -0.26}, {"member": "(0/-1)", "note": "Its own record has further notes.", "HSE06": 1.97, "DD-r²SCAN": 2.05, "HISS": 2.18, "r²SCAN": 1.6}, {"member": "(-1/-2)", "note": "Its own record has further notes.", "HSE06": 2.67, "DD-r²SCAN": 2.68, "HISS": 2.76, "r²SCAN": 2.32}, {"member": "(-2/-3)", "note": "Its own record has further notes.", "HSE06": 4.91, "DD-r²SCAN": 5.09, "HISS": 5.42, "r²SCAN": 4.35}], "agreement": {"margin": 0.03, "all methods": {"on_each_member's_sign": {"agree": 3, "disagree": 1}, "on_each_pair's_order": {"agree": 6, "disagree": 0}}, "DD-r²SCAN against HSE06": {"on_each_member's_sign": {"agree": 4, "disagree": 0}, "on_each_pair's_order": {"agree": 6, "disagree": 0}, "mean_difference": 0.085, "mean_absolute_difference_as_percent_of_the_mean_size": 3.5, "mean_absolute_difference_in_changes_between_members_as_percent_of_their_mean_size": 3.4}, "HISS against HSE06": {"on_each_member's_sign": {"agree": 4, "disagree": 0}, "on_each_pair's_order": {"agree": 6, "disagree": 0}, "mean_difference": 0.24, "mean_absolute_difference_as_percent_of_the_mean_size": 10.0, "mean_absolute_difference_in_changes_between_members_as_percent_of_their_mean_size": 8.6}, "r²SCAN against HSE06": {"on_each_member's_sign": {"agree": 3, "disagree": 1}, "on_each_pair's_order": {"agree": 6, "disagree": 0}, "mean_difference": -0.398, "mean_absolute_difference_as_percent_of_the_mean_size": 16.6, "mean_absolute_difference_in_changes_between_members_as_percent_of_their_mean_size": 5.0}}}, {"quantity": "the mean of the two charges' relaxation energies, in eV", "methods_and_checks": ["DFT, in supercells of 120 to 224 sites, with the screened hybrid HSE06, r²SCAN with 1/ε∞ of exact exchange (DD-r²SCAN), the middle-range hybrid HISS and plain r²SCAN. Each has its own band edges and its own curves, along the line between the two charges' minima. A small v is a vacancy. These missed their lab check: 20 in HSE06, mostly in GaN, were too large by 0.17 eV on average (53% of their mean), as an offset and not a factor, though changes within a host were good to 28%."], "members": [{"member": "(+1/0)", "HSE06": 0.17, "DD-r²SCAN": 0.17, "HISS": 0.23, "r²SCAN": 0.13}, {"member": "(0/-1)", "note": "Its own record has further notes.", "HSE06": 0.21, "DD-r²SCAN": 0.27, "HISS": 0.36, "r²SCAN": 0.12}, {"member": "(-1/-2)", "note": "Its own record has further notes.", "HSE06": 0.11, "DD-r²SCAN": 0.14, "HISS": 0.2, "r²SCAN": 0.11}, {"member": "(-2/-3)", "note": "Its own record has further notes.", "HSE06": 0.14, "DD-r²SCAN": 0.17, "HISS": 0.19, "r²SCAN": 0.12}], "agreement": {"margin": 0.03, "all methods": {"on_each_member's_sign": {"agree": 4, "disagree": 0}, "on_each_pair's_order": {"agree": 0, "disagree": 0, "too_close_to_tell": 6}}, "DD-r²SCAN against HSE06": {"on_each_member's_sign": {"agree": 4, "disagree": 0}, "on_each_pair's_order": {"agree": 3, "disagree": 0, "too_close_to_tell": 3}, "mean_difference": 0.03, "mean_absolute_difference_as_percent_of_the_mean_size": 19.0, "mean_absolute_difference_in_changes_between_members_as_percent_of_their_mean_size": 54.5}, "HISS against HSE06": {"on_each_member's_sign": {"agree": 4, "disagree": 0}, "on_each_pair's_order": {"agree": 3, "disagree": 0, "too_close_to_tell": 3}, "mean_difference": 0.0875, "mean_absolute_difference_as_percent_of_the_mean_size": 55.6, "mean_absolute_difference_in_changes_between_members_as_percent_of_their_mean_size": 100.0}, "r²SCAN against HSE06": {"on_each_member's_sign": {"agree": 4, "disagree": 0}, "on_each_pair's_order": {"agree": 0, "disagree": 0, "too_close_to_tell": 6}, "mean_difference": -0.0375, "mean_absolute_difference_as_percent_of_the_mean_size": 23.8, "mean_absolute_difference_in_changes_between_members_as_percent_of_their_mean_size": 87.9}}}]}